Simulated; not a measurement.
{"formula": "C12H14N2OS", "space_group": "P-1", "property": "band gap", "method": {"name": "HSE06, without phonons or spin–orbit coupling, but for the values that name the coupling", "program": "dft", "known_error": "In our tests on crystals of molecules or rare-gas atoms, HSE06's gap was 2 to 4.6 eV narrower than our G₀W₀'s and 3.8 narrower than one measured band gap, though 0.3 above one edge of absorption."}, "notes": ["HSE06's band edges were sought on its k-mesh, at points where the ground state's bands lie at or near their edges, and where its own levels pointed to a narrower gap. So a place that symmetry doesn't fix is usually taken from those bands, and is only rough.", "Coordinates of k are in the reciprocal axes of the conventional cell."], "structure": {"cell": {"a": 7.263, "b": 8.921, "c": 9.35, "alpha": 111.36, "beta": 88.86, "gamma": 101.46}, "sites": [["C", "2i", 0.0343, 0.322, 0.0498], ["C", "2i", 0.068, 0.7964, 0.1007], ["C", "2i", 0.2309, 0.3958, 0.026], ["C", "2i", 0.2351, 0.3475, 0.5112], ["C", "2i", 0.2652, 0.9008, 0.4768], ["C", "2i", 0.2574, 0.6306, 0.5049], ["C", "2i", 0.2822, 0.1265, 0.8454], ["C", "2i", 0.2861, 0.5314, 0.5847], ["C", "2i", 0.2992, 0.8024, 0.5703], ["C", "2i", 0.367, 0.6092, 0.7344], ["C", "2i", 0.3722, 0.8771, 0.7238], ["C", "2i", 0.4106, 0.7794, 0.8026], ["H", "2i", 0.0392, 0.5779, 0.8954], ["H", "2i", 0.0399, 0.2588, 0.1301], ["H", "2i", 0.075, 0.735, 0.1815], ["H", "2i", 0.103, 0.3076, 0.4416], ["H", "2i", 0.1147, 0.8965, 0.4626], ["H", "2i", 0.2123, 0.8487, 0.0842], ["H", "2i", 0.1998, 0.573, 0.3865], ["H", "2i", 0.2193, 0.2912, 0.5981], ["H", "2i", 0.3183, 0.852, 0.3625], ["H", "2i", 0.3344, 1.0297, 0.5303], ["H", "2i", 0.3437, 0.2984, 0.4361], ["H", "2i", 0.3958, 0.5353, 0.798], ["H", "2i", 0.4697, 0.3489, 0.9159], ["H", "2i", 0.4709, 0.8397, 0.9198], ["O", "2i", 0.3021, 0.5418, 0.0963], ["N", "2i", 0.3309, 0.2963, 0.9224], ["N", "2i", 0.4159, 0.049, 0.8022], ["S", "2i", 0.0431, 0.0296, 0.8115]], "relaxed_in": "r²SCAN+rVV10", "starting_structure": "a measured one from the Crystallography Open Database"}, "values": {"band_gap_eV": 4.15, "gap_type": "indirect", "valence_top_at": "near k = (0.35, 0.09, −0.14)", "conduction_bottom_at": "zone-boundary point k = (0.5, −0.5, 0)", "least_direct_gap_eV": 4.2, "least_direct_gap_at": "zone-boundary point k = (0.5, 0, 0)", "band_gap_with_spin_orbit_eV": 4.15}, "ground_state": {"method": "r²SCAN+rVV10", "program": "dft", "energy_above_hull_meV_per_atom": 157, "band_gap_eV": 3.31, "magnetic_order": "none"}, "notes_on_the_results": {"notes": ["Spin–orbit coupling doesn't change the gap in r²SCAN on this structure, and so is taken not to change HSE06's.", "The remaining notes are on the crystal's structure and ground state.", "Its volume ends 8% smaller and its cell's c ends 7% shorter than in the measured structure from which it began. The calculation leaves out thermal and zero-point expansion."]}, "run_times": {"this_property": ["HSE06 single point with band energies (60 atoms, 12 k-points, bands at 8 k-points): 31 s on 16 vCPUs (AMD EPYC).", "r²SCAN single point, 2 runs (60 atoms): 9 s (24 k-points) and 18 s (80 k-points) on 16 vCPUs (AMD EPYC).", "r²SCAN single point with band energies, 3 runs (60 atoms, 24 k-points): from 11 s (bands at 15 k-points) to 23 s (bands at 78 k-points) on 16 vCPUs (AMD EPYC), summing to 51 s.", "r²SCAN+SOC single point with band energies (60 atoms, 24 k-points, with a search for the band edges over many further k-points): 25 s on 16 vCPUs (AMD EPYC).", "Together these used 36 vCPU-minutes.", "Of these, the runs added for a study of the band edges with spin–orbit coupling (methods run: r²SCAN, r²SCAN+SOC) used 27 vCPU-minutes.", "A calculation may also rest on runs that weren't added for it."]}}